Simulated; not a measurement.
{"formula": "BaPd2Au", "space_group": "R-3m", "property": "electric field gradients and quadrupole couplings", "method": {"name": "r²SCAN", "program": "our DFT code", "known_error": "These runs use's own PAW data, which differ from the ground state's."}, "notes": ["The gradients are for atoms at rest. Vzz is the tensor's principal value of largest size. A coupling is the size of eQVzz/h, for the isotope's tabulated quadrupole moment Q (Stone, IAEA, INDC(NDS)-0833, 2021).", "Spin–orbit coupling is left out, which can move the gradients at and beside Au. In our tests it moved some heavy elements' by next to nothing, and Bi's in Bi₂Se₃ by over half."], "caution": "Some of these results are doubtful; see the notes after them.", "structure": {"cell": {"a": 4.668, "c": 15.715}, "sites": [["Ba", "3a", 0, 0, 0], ["Pd", "6c", 0, 0, 0.189], ["Au", "3b", 0, 0, 0.5]], "relaxed_in": "r²SCAN", "starting_structure": "a calculated one from the Alexandria database"}, "values": {"sites": {"Ba": {"Vzz_1e21_V_per_m2": -11.1, "asymmetry": 0.0, "isotope": "137Ba", "quadrupole_coupling_size_MHz": 63.2, "highest_NQR_line_MHz": 31.6}, "Pd": {"Vzz_1e21_V_per_m2": 12.5, "asymmetry": 0.0, "isotope": "105Pd", "quadrupole_coupling_size_MHz": 200, "highest_NQR_line_MHz": 60.1}, "Au": {"Vzz_1e21_V_per_m2": 33.8, "asymmetry": 0.0, "Vzz_axis": "along c", "isotope": "197Au", "quadrupole_coupling_size_MHz": 447, "highest_NQR_line_MHz": 224}}}, "ground_state": {"method": "r²SCAN", "program": "our DFT code", "energy_above_hull_meV_per_atom": 59, "magnetic_order": "none"}, "notes_on_the_results": {"notes": ["By Löwdin's projections in our DFT code, Au's d orbitals hold 9.69 electrons, and dxy + dx²−y² − (dxz + dyz)/2 − dz² is −0.06, with z along the axis of Vzz. These counts move charge from anions to cations, so they compare only between sites with like neighbours, and to about 0.03 electron. A positive imbalance makes Vzz more positive, but uneven p orbitals, which aren't counted, often outweigh it.", "The gradient at Pd is what is left of large parts that cancel. In our repeats of gradients over 0.3 × 10²¹ V/m² that passed our other checks, our DFT code's and VASP's sizes differed by over a quarter at 3 of 36 sites of Pd.", "The gradient at Au is less sure than the known error says. Those of linear gold(I) were 11 to 38% too small, and those of square-planar gold(III) up to 1.9 mm/s off, most of all where the measured one is near zero.", "At Ba and Pd, a coarser mesh of k-points may change the gradient by up to a quarter, or by 0.04 × 10²¹ V/m² where it is small.", "The remaining notes are on the crystal's structure and ground state.", "The crystal lies 59 meV per atom above another structure of this formula, one built by analogy with a form of SrPd₂Au, in space group R-3m too but with its atoms arranged differently."]}, "run_times": {"this_property": ["Our DFT code, r²SCAN single point with electric field gradients (4 atoms, 12,348 k-points): 2.7 min on 4 vCPUs (Intel Xeon).", "Our DFT code, r²SCAN single point with electric field gradients on a coarser k-mesh as a check (4 atoms, 5,324 k-points): 1.9 min on 4 vCPUs (Intel Xeon).", "Our DFT code, r²SCAN single point (4 atoms, 2,560 k-points): 57 s on 4 vCPUs (Intel Xeon).", "Together these used 22 vCPU-minutes."]}}